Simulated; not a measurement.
{"formula": "LaAu5Al2", "space_group": "Immm", "property": "plasma frequency and Fermi velocity", "method": {"name": "r²SCAN", "program": "The DFT code and BoltzTraP2 26.3.1", "known_error": "In our tests on 28 metals, its plasma frequencies missed the measured ones by 13% in the median and were mostly too high, most of all in the magnets Fe and FeSn, at 1.7 and 2.6 times the measured."}, "notes": ["BoltzTraP2 interpolated the bands from 1976 irreducible k-points. The sums over the Fermi surface are at 300 K, without spin–orbit coupling. The plasma frequency is Drude's, unscreened. All electrons are taken to have one mean free path λ, which isn't calculated. Correlations that make electrons heavier are left out."], "values": {"plasma_frequency_eV": 4.83, "rms_fermi_velocity_1e5_m_per_s": 6.96, "resistivity_times_mean_free_path_1e-16_ohm_m2": 15.3, "lowest_plasma_frequency_eV": 4.37, "highest_plasma_frequency_eV": 5.45, "resistivity_times_mean_free_path_along_best_axis_1e-16_ohm_m2": 12.1, "resistivity_times_mean_free_path_along_worst_axis_1e-16_ohm_m2": 18.6}, "structure": {"cell": {"a": 4.199, "b": 7.142, "c": 10.654}, "sites": [["La", "2a", 0, 0, 0], ["Au", "2d", 0.5, 0, 0.5], ["Au", "8l", 0, 0.202, 0.3603], ["Al", "4j", 0.5, 0, 0.2597]], "relaxed_in": "r²SCAN", "starting_structure": "a calculated one from the Alexandria database"}, "ground_state": {"method": "r²SCAN", "program": "dft", "energy_above_hull_meV_per_atom": 52, "magnetic_order": "none"}, "notes_on_the_results": {"notes": ["The plasma frequency is 5.45 eV along a, 4.61 along c and 4.37 along b, with a root mean square of 4.83. On their own k-mesh, these sums have 0.37 states per eV and atom at the Fermi level.", "The resistivity times λ is 12.1 × 10⁻¹⁶ Ω m² along a, 16.9 along c and 18.6 along b, with a harmonic mean of 15.3."]}, "run_times": {"this_property": ["r²SCAN single point with band energies (8 atoms, 288 k-points, bands at 98 k-points): 18 s on 4 vCPUs (AMD EPYC).", "r²SCAN single point with band energies, 7 runs (8 atoms, 288 k-points): from 13 s (bands at 244 k-points) to 26 s (bands at 988 k-points) on 16 vCPUs (AMD EPYC), summing to 2.0 min.", "BoltzTraP2, band interpolation and Boltzmann transport, 4 runs (8 atoms, 6 bands): from 8 s (560 irreducible k-points) to 23 s (1,976 irreducible k-points) on 4 vCPUs (AMD EPYC), summing to 50 s.", "Together these used 37 vCPU-minutes."]}}